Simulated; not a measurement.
{"formula": "Ag2GaBS4", "space_group": "I-4", "property": "point defect", "of": {"defect": "S on B's site"}, "method": {"name": "r²SCAN supercell at one k-point, searched from several starting structures in PBEsol, corrected for its size, and set against HSE06's band edges", "program": "VASP 6.6.1, with our DFT code for the band edges and the permittivity, and pydefect 0.10.1 for the correction", "known_error": "This sort of defect wasn't checked systematically, but donors' levels deeper than 0.1 eV were 0.4 eV from measured ones on average, and anion vacancies' 0.6 eV, and localised holes were up to 0.8 eV too deep; formation energies were 0.5 eV off for Schottky and Frenkel pairs, nearly all in halides, and a like calculation of neutral oxygen vacancies was 0.8 eV off."}, "notes": ["Charges from +3 to −3 were calculated, in a supercell of 48 atoms whose images lie 10.1 Å apart. There, at one mean-value k-point, away from Γ, VASP relaxed 28 defect structures with PBEsol, and then, with r²SCAN, the best at each charge that the defect held. A relaxation stops, often at its first step in the second functional, once it is predicted to gain under 4 meV more in the first or 8 meV in the second, and that gain is counted. One that runs out of steps may have up to 50 meV left. The size correction (after Kumagai and Oba) uses a static permittivity of 9.0 to 9.5 by axis.", "The remaining notes are on the crystal's structure and ground state.", "r²SCAN puts Cu's and Ag's filled d levels too high, so such a compound's gap is typically 0.6 to 1.1 eV too narrow, and can close."], "caution": "Some of these results are doubtful; see the notes after them.", "values": {"host_band_gap_eV": 2.82, "stable_charges": [1, 0, -1, -2, -3], "transition_levels": [{"charges": "+1/0", "above_valence_band_eV": null, "below_conduction_band_eV": null}, {"charges": "0/-1", "above_valence_band_eV": 1.0, "below_conduction_band_eV": 1.82, "kind": "hole localised at the defect"}, {"charges": "-1/-2", "above_valence_band_eV": 1.91, "below_conduction_band_eV": 0.91}, {"charges": "-2/-3", "above_valence_band_eV": 2.12, "below_conduction_band_eV": 0.7}], "formation_energy_with_fermi_level_at_valence_band_top_eV": {"+2": 2.76, "+1": 2.35, "0": 3.05, "-1": 4.05, "-2": 5.95, "-3": 8.07}, "formation_energy_with_fermi_level_in_mid_gap_eV": 2.64, "growth_for_these_energies": {"favours_the_defect": "most", "chemical_potentials_from_elements_at_0_K_eV": {"S": -0.18, "B": -1.01}, "in_equilibrium_with": ["the phases into which the crystal would decompose, in its place", "solid AgBS₂ (structure by analogy)", "solid BS₂", "solid Ag₃BS₃ (structure by analogy)"]}, "opposite_growth": {"chemical_potentials_from_elements_at_0_K_eV": {"S": -0.47, "B": -0.54}, "in_equilibrium_with": ["the phases into which the crystal would decompose, in its place", "elemental Ag", "solid AgBS₂ (structure by analogy)", "solid B₂S₃ from our own calculations"], "adds_to_formation_energy_eV": 0.77}, "unpaired_electrons": {"+1": 0, "0": 1, "-1": 0, "-2": 1, "-3": 0}}, "structure": {"cell": {"a": 5.611, "c": 9.543}, "sites": [["Ag", "2a", 0, 0, 0], ["Ag", "2c", 0, 0.5, 0.25], ["Ga", "2b", 0, 0, 0.5], ["B", "2d", 0, 0.5, 0.75], ["S", "8g", 0.1853, 0.2802, 0.637]], "relaxed_in": "r²SCAN", "starting_structure": "a calculated one from the Alexandria database"}, "ground_state": {"method": "r²SCAN", "program": "our DFT code", "energy_above_hull_meV_per_atom": 20, "magnetic_order": "none"}, "notes_on_the_results": {"notes": ["Aligned by the mean electrostatic potential, HSE06's valence-band top lies 0.51 eV below r²SCAN's, and its conduction-band bottom 0.21 eV above r²SCAN's, whose gap is 2.09 eV with the supercell's settings. Unless it is said below, a deep level stays put while those edges move, so its depth changes by that edge's shift.", "The level (+1/0) isn't settled, since if the localised hole comes out too deep, it comes out too near the valence band. The crossing (+1/−1) doesn't depend on that, and lies 0.85 eV above the valence-band top. At the level (0/−1) the hole is localised on and around one S (one with 2 Ag and 1 Ga neighbours). Its energy is taken from the orbital that it empties, in the distorted cell with that orbital filled, since r²SCAN would spread it out, and moves with the valence-band top from r²SCAN to HSE06. In our tests holes that spread this far over their neighbours came out 0.2 to 0.3 eV too deep in a cell of the usual size.", "At a charge of +1, it has 4 S at 2.09 to 2.50 Å, where B had 4 S at 1.94 Å, and lies 0.3 Å off the site. At a charge of −1, it has 3 S at 2.07 to 2.51 Å, where B had 4 S at 1.94 Å (of which 1 S is now 3.15 Å away), and lies 1.0 Å off the site, and 2 S atoms have moved 0.7 to 0.9 Å away from the defect's site. At a charge of −2, with one unpaired electron and 61% of the atoms' spin on two S, it has 1 S at 2.02 Å and 1 Ga at 2.26 Å, where B had 4 S at 1.94 Å (of which 3 S are now 2.89 to 3.39 Å away), and lies 1.9 Å off the site, and one Ag atom has moved 1.7 Å off its site. At a charge of −3, it has 1 S at 2.09 Å and 1 Ga at 2.19 Å, where B had 4 S at 1.94 Å (of which 3 S are now 2.91 to 3.43 Å away), and lies 1.8 Å off the site, and one Ag atom has moved 1.6 Å off its site. At a charge of 0 the defect has the localised hole. 27% of its orbital is on one S, with 35% in all on two more S and 6% on one Ag, up to 4.8 Å away. The first S's bond to Ga, of 2.18 Å, lengthens by 0.05 Å, and its 2 bonds to Ag, of 2.47 to 2.52 Å, lengthen by 0.01 Å.", "These energies put the crystal 20 meV per atom above its competing phases of other formulas, which is within the functional's error, so it is taken as level with them, which narrows the chemical potentials' range or fixes them.", "The following capture's numbers are only for information, and aren't settled, since the carrier is loosely trapped, and in GaN such a one's emission came out 0.8 eV too low. At a charge of 0 the defect can capture an electron from the conduction-band bottom, which frees 1.82 eV. The atoms then move, by 4.7 amu^½ Å in mass-weighted distance, and give 0.42 eV to phonons, so the emission peaks at 1.41 eV. Of that relaxation, 0.09 eV is the correction for the cell's size, mostly for the ions' polarisation beyond it. The motion and its forces are only those within the cell. By the forces that set off that motion, the phonons' mean energy is 29 meV, and so the Huang–Rhys factor is 15. That makes the band 0.26 eV wide at half its height in the cold, and 0.36 eV at 300 K. The two states' parabolas cross 1.2 eV up, which is the classical barrier to capture without light. Any error in HSE06's gap passes into these energies.", "At a charge of −3 at least one starting structure didn't settle, or rearranged the whole cell, and is left out.", "These numbers aren't settled, and are only for information. Counted from the valence-band top, the runs put the level (+1/0) at 0.70 eV.", "With the Fermi level less than 0.13 eV below the conduction-band bottom its energy is below zero, so it would form until it had pushed the Fermi level back.", "At a charge of +2, where it isn't stable, the last carriers may be the band's own, which only so small a cell holds near the defect. The charges 0 and −2 are stable by 0.15 eV at most, which is within this method's error, so they may not all be stable. Only the nearest neighbours are listed, so longer bonds may be left out. HSE06 often makes so wide a gap too narrow, by a few tenths of an eV or, in the widest, by over 2 eV, so levels may lie further from one edge or both than is given, and one just inside the true gap may be missed. The edges' error also passes into the formation energies of charged states, and of those with a shallow or localised carrier."]}, "run_times": {"this_property": ["Our DFT code, r²SCAN single point (8 atoms, 4×4×4 k-mesh): 8 s on 4 vCPUs (AMD EPYC).", "Our DFT code, HSE06 single point with band energies (8 atoms, 4×4×4 k-mesh, bands at 1 k-point): 25 s on 16 vCPUs (AMD EPYC).", "Our DFT code, r²SCAN single point with band energies (8 atoms, 5×5×5 k-mesh, bands at 4 k-points): 7 s on 4 vCPUs (AMD EPYC).", "Our DFT code, r²SCAN DFPT Γ-point phonons, permittivity and Born charges with their ground state (8 atoms, 5×5×5 k-mesh, further k-points of its own for the field's response): 21 s on 16 vCPUs (AMD EPYC).", "pydefect, finite-size charge corrections, 36 runs: 2 to 3 s each on 4 vCPUs, summing to 79 s.", "Its runs, timed or not, include those on the perfect crystal, and any on an element, but not those behind its hull of competing phases."]}}